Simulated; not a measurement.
{"formula": "K2LiZnF6", "space_group": "Fm-3m", "property": "band gap", "method": {"name": "HSE06, without phonons or spin–orbit coupling", "program": "The DFT code, with its own PAW data", "known_error": "We have no test on such magnets, and in our tests on 44 magnetic insulators of 3d metals HSE06 missed the measured gap by 0.7 eV on average."}, "notes": ["The remaining notes are on the crystal's structure and ground state.", "Without a U, r²SCAN can turn an insulating oxide or halide with moments into a metal.", "r²SCAN can give a metal moments that are too large, or that the real one lacks, and can choose the wrong order."], "caution": "The crystal's structure or ground state is in some doubt; see the notes after the results.", "structure": {"cell": {"a": 7.944}, "sites": [["K", "8c", 0.25, 0.25, 0.25], ["Li", "4a", 0, 0, 0], ["Zn", "4b", 0.5, 0.5, 0.5], ["F", "24e", 0.2557, 0, 0]], "relaxed_in": "r²SCAN", "starting_structure": "a calculated one from the Alexandria database"}, "values": {"band_gap_eV": 0.72, "gap_type": null, "least_direct_gap_eV": null, "sizes_of_the_largest_moments_within_atomic_spheres_μB": {"Zn": 0.29, "F": 0.12}}, "ground_state": {"method": "r²SCAN", "program": "dft", "energy_above_hull_meV_per_atom": 0, "band_gap_eV": 0.0, "magnetic_order": "ferromagnetic"}, "notes_on_the_results": {"notes": ["By itself the majority spin has a gap of 9.61 eV, and the minority spin one of 0.72.", "The band edges were sought over the whole zone, but the least direct gap wasn't.", "HSE06's state is the lowest that the DFT code found in a search among other orbitals, spin states and valences, in the ground state's cell and magnetic order.", "It lies 15 meV per atom below the state that HSE06 reaches without a search, which has no gap.", "Its orbitals appear to be complex ones, which carry currents even without spin–orbit coupling, since the DFT code gave up the symmetry between k and −k for them.", "Exact exchange can favour those in a structure that is held symmetric, whereas a distortion might favour real orbitals, with another gap.", "The search can miss a lower state, and doesn't try orders of the charges or orbitals that need a larger cell.", "The gap is from a k-mesh of 125 points, and changes by under 1% on one of 343.", "The structure was relaxed as a metal's, since r²SCAN leaves it no gap.", "The remaining notes are on the crystal's structure and ground state.", "The Zn ions lie on a symmetry axis and, by a rough count from the net moment, may have their d level partly filled. Uniform strains that split it led to no clearly lower state, but no run started from a Jahn–Teller distortion that alternates from ion to ion. So r²SCAN could have missed a gap that needs such a distortion, or an order of the orbitals or charges."]}, "run_times": {"this_property": ["HSE06 single point (10 atoms, 5×5×5 k-mesh, spin-polarised): 16 s on 16 vCPUs (Intel Xeon).", "HSE06 search for a lower state of the electrons (10 atoms, 5×5×5 k-mesh, spin-polarised): 7.1 min on 16 vCPUs (Intel Xeon).", "HSE06 single point with a search for the band edges (10 atoms, 5×5×5 k-mesh, spin-polarised): 1.7 min on 16 vCPUs (Intel Xeon).", "HSE06 single point with a search for the band edges, on a denser k-mesh (10 atoms, 7×7×7 k-mesh, spin-polarised): 2.5 min on 16 vCPUs (Intel Xeon).", "Together these used 3.1 vCPU-hours."]}}